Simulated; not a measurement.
{"title": "First ligand exchange, on hydroxylated anatase TiO₂(001), with 4.7 terminal OH per nm²: InMe₃ binds at O–H and loses Me as CH₄", "sort": "first ligand exchange", "process": "Steps of this sort occur in a precursor's half-cycle of atomic layer deposition. These molecules and this surface are one of many combinations that were calculated for comparison, and need not be a working process.", "equation": "O–H* + InMe₃ → O–InMe₂* + CH₄", "notation": "A star marks what is bound to the surface. Me is methyl.", "surface": "hydroxylated anatase TiO₂(001), with 4.7 terminal OH per nm²", "molecules": ["InMe₃, trimethylindium (TMIn)", "CH₄, methane"], "series": [{"series": "on several surfaces: InMe₃ binds at X–H and loses Me as CH₄", "what_changes": "the surface", "here": "hydroxylated anatase TiO₂(001), with 4.7 terminal OH per nm²"}, {"series": "on hydroxylated anatase TiO₂(001), with 4.7 terminal OH per nm²: MMe₃ binds at O–H and loses Me as CH₄", "what_changes": "the central atom M", "here": "In"}], "method": {"slab": "The slab was cut from the bulk crystal, with 4 trilayers, of which the lowest 2 are held. Split water has opened every third row of its Ti–O–Ti bridges, at places that were sought with the learned potential PET-MAD and ranked in r²SCAN+rVV10. Its back has the same ending, which is held too. The cell has r²SCAN+rVV10's own lattice constants. The spacing of the opened rows is this cell's, and the slab leaves out the real clean face's reconstruction. One OH in six gives no hydrogen bond. For this record DFT relaxed all but the 63 held atoms of the slab's 126 (Ti₃₆H₁₂O₇₈), in a periodic cell of 11.33 by 11.33 Å at 90° (1.28 nm²) that is 27.5 Å high.", "dft": "Plane-wave PAW DFT in our DFT code, with a cutoff of 540 eV (around which the plane waves fade out), a 2×2 mesh of k-points shifted from Γ by 0.5 and 0.5 of a step, Gaussian smearing of 0.01 eV and a dipole correction. Each gas is one molecule in a box, at the same cutoff. Structures were converged on r²SCAN+rVV10's own forces, to 0.03 eV/Å unless a doubt says otherwise, by our optimiser, in which a learned potential only chooses the next point. Each energy is then a single point with a search for lower electronic states, magnetic ones included. The values in HSE06-D3(BJ), rev-vdW-DF2, RPBE and ωB97M-V are such single points on r²SCAN+rVV10's structures, and not those methods' own minima or saddles. RPBE has no dispersion term, so can put a state that dispersion binds, as it does a large adsorbed molecule, far too high.", "search": "Paths were searched with the potential PET-MAD (PET-MAD-S 1.6, learned from r²SCAN without spin), with D3(BJ) added. From 26 choices of reacting atoms it relaxed 197 poses with the bonds half made, tried to climb from 32 of them to saddles, and drove the bonds from 20 other starts, and found 51 paths, repeats included. The choices were of these sorts: at an OH bonded to one Ti, with that group's own hydrogen; at an OH bonded to one Ti, with the proton of a neighbour, an OH bonded to one Ti; at an OH bonded to one Ti, with that group's own hydrogen, from a start that also touches an OH bonded to one Ti; at an OH bonded to one Ti, with that group's own hydrogen, from a start that also touches an O atom bonded to three Ti. A second learned potential made 190 further searches for saddles and relaxed 200 poses of the adsorbed gas. The path that is given began as the second potential's proposal. 10 of the lowest paths were then tried in DFT. The record gives one that runs downhill from the gas if there is one, and otherwise the lowest, preferring those without side reactions. Each saddle has a negative curvature in DFT, and was followed down on both sides. A lower path, or another reaction altogether, may exist. Any barrier between the gas and the path's start wasn't searched for in DFT.", "zero_point_terms": "They are harmonic, from the vibrations of 19 atoms at and around the reacting bonds, with all the others held. Each is for r²SCAN+rVV10's own states, and needn't suit a method whose value is between others.", "warnings": "The optimiser's points go through the program's interface for dynamics, which can warn of a trajectory's energy whenever the search jumps to an unrelated structure. A real change of electronic state at a given structure shows against its single point, and is then listed as a doubt."}, "known_errors": ["This sort of step missed our check against measurements. Against 4 measured apparent activation energies, of silanes with silica's OH and of water with Al–CH₃, with zero-point terms added, r²SCAN+rVV10 was off by 0.27 eV on average (31% of their mean size), and too low in 2. On the same structures the error was 0.26 eV (30%) in HSE06-D3(BJ), 0.28 eV (33%) in rev-vdW-DF2, 0.48 eV (56%) in RPBE. Of 5 differences over 0.3 eV between those cases, r²SCAN+rVV10 had the right sign in 3, and was off by 0.45 eV (55%) on average. One reference was measured in supercritical CO₂, and one is our slope through two measured rates. No barrier of a metal precursor, or on a nitride, was checked. As a rough test of energies, one molecule's ligand exchanges in r²SCAN+rVV10 released this share of a whole cycle's measured heat, which includes the film's condensation: 72% for Al₂O₃.", "In 97 random steps of this kind, searched with one potential, a second search with twice the tries found a path more than 0.1 eV lower, or one with no barrier, in 16, where barriers averaged 0.9 eV. Three slower ones hadn't ended, and neither search can find a mechanism that wasn't among its routes.", "On our structures, mostly of non-metals, VASP's single points repeated 133 of r²SCAN+rVV10's barriers to 0.008 eV on average (1% of their mean size), and 159 reaction energies to 0.012 eV (1%). A finer k-mesh moved such values by under 0.01 eV on average (under 1%), and by 0.17 eV at most.", "Energies are electronic ones, extrapolated to no smearing, with no zero-point, thermal or entropy terms and no spin–orbit coupling. They hold for this slab and coverage, and the slab's size wasn't varied for this case."], "doubts": ["Some of these results are doubtful; see the notes after them."], "reacting_bonds": {"site_and_mechanism": "at an OH bonded to one Ti, with the proton of a neighbour, an OH bonded to one Ti", "bonds_to_form": ["H121–C132", "In127–O123"], "bonds_to_break": ["O116–H121", "In127–C132"]}, "outcome": "One saddle was found on the path.", "values": [{"quantity": "barrier", "definition": "The energy of the saddle less that of the adsorbed complex. The path itself starts 0.15 eV above the latter, and no barrier between those two was calculated.", "eV": {"r²SCAN+rVV10": 0.37, "HSE06-D3(BJ)": 0.48, "rev-vdW-DF2": 0.32, "RPBE": 0.4, "ωB97M-V": 0.65}, "agreement": "The slab's 4 methods with dispersion span 0.33 eV, or 89% of r²SCAN+rVV10's value.", "zero_point_term_to_add_eV": {"r²SCAN+rVV10": -0.09}}, {"quantity": "saddle's energy from the gas", "definition": "The energy of the saddle less that of the reactants apart. It's negative where the saddle lies below the gas's level.", "eV": {"r²SCAN+rVV10": -0.6, "HSE06-D3(BJ)": -0.58, "rev-vdW-DF2": -0.44, "RPBE": 0.37, "ωB97M-V": -0.32}, "agreement": "The slab's 4 methods with dispersion agree on the sign, and span 0.28 eV, or 47% of r²SCAN+rVV10's value. RPBE, without dispersion, has the opposite sign to r²SCAN+rVV10.", "zero_point_term_to_add_eV": {"r²SCAN+rVV10": -0.04}}, {"quantity": "reverse barrier", "definition": "The energy of the saddle less that of the path's end.", "eV": {"r²SCAN+rVV10": 1.48, "HSE06-D3(BJ)": 1.46, "rev-vdW-DF2": 1.46, "RPBE": 1.52, "ωB97M-V": 1.63}, "agreement": "The slab's 4 methods with dispersion span 0.17 eV, or 11% of r²SCAN+rVV10's value.", "zero_point_term_to_add_eV": {"r²SCAN+rVV10": -0.12}}, {"quantity": "adsorption energy", "definition": "The energy of the adsorbed complex less that of the reactants apart. It's negative where the gas binds, before it reacts. Only places near the reacting sites were searched.", "eV": {"r²SCAN+rVV10": -0.98, "HSE06-D3(BJ)": -1.06, "rev-vdW-DF2": -0.77, "RPBE": -0.03, "ωB97M-V": -0.96}, "agreement": "The slab's 4 methods with dispersion agree on the sign, and span 0.29 eV, or 30% of r²SCAN+rVV10's value.", "zero_point_term_to_add_eV": {"r²SCAN+rVV10": 0.06}}, {"quantity": "reaction energy", "definition": "The energy of the products apart less that of the reactants apart. It's negative where the step releases energy. The surface after was relaxed from this path's end, and may not be in its lowest form.", "eV": {"r²SCAN+rVV10": -2.01, "HSE06-D3(BJ)": -2.0, "rev-vdW-DF2": -1.88, "RPBE": -1.29, "ωB97M-V": -1.91}, "agreement": "The slab's 4 methods with dispersion agree on the sign, and span 0.13 eV, or 6% of r²SCAN+rVV10's value. RPBE, without dispersion, has the same sign as r²SCAN+rVV10.", "zero_point_term_to_add_eV": {"r²SCAN+rVV10": 0.04}}, {"quantity": "reaction energy to the lowest product found", "definition": "The same equation's energy, to the lowest product of a separate search over sites and conformers, which a learned potential proposed and DFT relaxed. No path to that product was calculated. This case's series take this value. Its route or site, before it relaxed: at an OH bonded to one Ti, with the proton of a neighbour, an OH bonded to one Ti. In it O118 is bonded to H122 and Ti104; O119 is bonded to Ti108 and In127; H122 is bonded to O118; In127 is bonded to C132, C136, O119 and O116.", "eV": {"r²SCAN+rVV10": -2.4, "HSE06-D3(BJ)": -2.34, "rev-vdW-DF2": -2.19, "RPBE": -1.55, "ωB97M-V": -2.27}, "agreement": "The slab's 4 methods with dispersion agree on the sign, and span 0.21 eV, or 9% of r²SCAN+rVV10's value. RPBE, without dispersion, has the same sign as r²SCAN+rVV10."}, {"quantity": "reaction energy before anything leaves", "definition": "The energy of the path's end less that of the reactants apart.", "eV": {"r²SCAN+rVV10": -2.08, "HSE06-D3(BJ)": -2.04, "rev-vdW-DF2": -1.9, "RPBE": -1.15, "ωB97M-V": -1.95}, "agreement": "The slab's 4 methods with dispersion agree on the sign, and span 0.18 eV, or 9% of r²SCAN+rVV10's value. RPBE, without dispersion, has the same sign as r²SCAN+rVV10.", "zero_point_term_to_add_eV": {"r²SCAN+rVV10": 0.09}}, {"quantity": "desorption energy of what leaves", "definition": "The energy of the products apart less that of the path's end. It includes the surface's relaxation afterwards, and no barrier to it was searched for.", "eV": {"r²SCAN+rVV10": 0.07, "HSE06-D3(BJ)": 0.04, "rev-vdW-DF2": 0.02, "RPBE": -0.15, "ωB97M-V": 0.04}, "agreement": "The slab's 4 methods with dispersion agree on the sign, and span 0.05 eV. RPBE, without dispersion, has the opposite sign to r²SCAN+rVV10.", "zero_point_term_to_add_eV": {"r²SCAN+rVV10": -0.04}}], "rate_constants": {"about": "log₁₀ of rates in s⁻¹ over one saddle at one site, by harmonic transition-state theory. Each takes its method's energies, and r²SCAN+rVV10's quantum vibrations of the atoms that the zero-point terms cover, with those under 50 cm⁻¹ raised to that. The spread is that of the methods with dispersion. It isn't the whole error, since tunnelling, other paths, anharmonic motion and the other atoms' entropy are left out. None is given where a barrier is too low for the theory, or from a molecule that the method binds by under 3kT. They haven't been checked against measurements, and aren't rates of growth or etching.", "tables": [{"of": "From the gas over the saddle. It's for a free site and an ideal gas at 1 Torr, and holds while adsorbed molecules mostly desorb again. None is given where they would mostly fill the site.", "rates": [{"celsius": 100, "log10_per_second": {"r²SCAN+rVV10": null, "HSE06-D3(BJ)": null, "rev-vdW-DF2": null, "RPBE": -5.0, "ωB97M-V": 4.2}}, {"celsius": 200, "log10_per_second": {"r²SCAN+rVV10": null, "HSE06-D3(BJ)": null, "rev-vdW-DF2": 4.6, "RPBE": -4.0, "ωB97M-V": 3.3}}, {"celsius": 300, "log10_per_second": {"r²SCAN+rVV10": null, "HSE06-D3(BJ)": null, "rev-vdW-DF2": 3.7, "RPBE": -3.4, "ωB97M-V": 2.6}}, {"celsius": 400, "log10_per_second": {"r²SCAN+rVV10": 4.4, "HSE06-D3(BJ)": 4.2, "rev-vdW-DF2": 3.2, "RPBE": -2.9, "ωB97M-V": 2.2}, "spread_in_decades": 2.2}]}, {"of": "From the adsorbed complex over the saddle. The molecule can desorb instead, so this doesn't rank gases by how readily they react.", "rates": [{"celsius": 100, "log10_per_second": {"r²SCAN+rVV10": 9.3, "HSE06-D3(BJ)": 7.9, "rev-vdW-DF2": 10.0, "RPBE": null, "ωB97M-V": 5.6}, "spread_in_decades": 4.4}, {"celsius": 200, "log10_per_second": {"r²SCAN+rVV10": 10.1, "HSE06-D3(BJ)": 9.0, "rev-vdW-DF2": 10.7, "RPBE": null, "ωB97M-V": 7.2}, "spread_in_decades": 3.5}, {"celsius": 300, "log10_per_second": {"r²SCAN+rVV10": 10.6, "HSE06-D3(BJ)": 9.7, "rev-vdW-DF2": 11.1, "RPBE": null, "ωB97M-V": 8.2}, "spread_in_decades": 2.9}, {"celsius": 400, "log10_per_second": {"r²SCAN+rVV10": 11.0, "HSE06-D3(BJ)": 10.2, "rev-vdW-DF2": 11.4, "RPBE": null, "ωB97M-V": 8.9}, "spread_in_decades": 2.5}]}]}, "states": {"about": "All of these are r²SCAN+rVV10's, unless a key names another method. An atom's number is its place in the cell, and a bonded neighbour is any atom within about 1.3 times the sum of the covalent radii, which at a saddle can be a mere contact. Energies count from the surface before the step, with any arriving gas far away. An imaginary wavenumber is from DFT's curvature along a direction that the optimiser's model gave, so its size is a lower limit. Stiff vibrations are the harmonic ones above 1300 cm⁻¹, of the atoms around the reacting bonds alone. A slab's gap and edges are those of the whole thin slab at its k-points, surface states and underside included, so they aren't the material's own. Those points omit Γ, so they can overstate even the slab's gap, and serve only to compare states. Where a molecule has no bound empty level, its LUMO is a state of its box. The dipole is the whole cell's, and is positive where its positive end is on top.", "in_order": [{"state": "the surface before the step", "is": "a minimum", "lengths_Å": {"O116–H121": 1.0}, "stiff_vibrations_per_cm": [2999, 3817], "bonded_neighbours_Å": {"O116": "H121 1.00, Ti105 1.77", "H121": "O116 1.00", "O123": "H126 0.96, Ti106 1.85"}, "bader_charges_e": {"O116": -1.17, "H121": 0.66, "O123": -1.17}, "gap_eV": {"r²SCAN+rVV10": 3.1, "HSE06-D3(BJ)": 4.25}, "band_edges_from_the_vacuum_eV": {"r²SCAN+rVV10": {"highest_filled": -8.0, "lowest_empty": -4.9}, "HSE06-D3(BJ)": {"highest_filled": -8.79, "lowest_empty": -4.54}}, "dipole_e_Å": 0.01}, {"state": "the arriving gas", "is": "a molecule of InC₃H₉", "lengths_Å": {"In127–C132": 2.17}, "bonded_neighbours_Å": {"In127": "C128 2.17, C132 2.17, C136 2.17", "C132": "H133 1.09, H134 1.09, H135 1.09, In127 2.17"}, "bader_charges_e": {"In127": 1.23, "C132": -0.38}, "homo_lumo_gap_eV": {"r²SCAN+rVV10": 4.75, "HSE06-D3(BJ)": 5.39}}, {"state": "the adsorbed complex", "is": "a minimum off the path, the lowest that was found with the gas whole, which may lie at another site", "energy_eV": -0.98, "lengths_Å": {"In127–C132": 2.18, "In127–O117": 2.35, "In127–Ti107": 3.78}, "bonded_neighbours_Å": {"Ti107": "O114 1.79, O117 1.81, O95 1.96, O99 1.96, O88 2.00", "O117": "H120 1.01, Ti107 1.81, In127 2.35", "In127": "C132 2.18, C136 2.19, C128 2.19, O117 2.35", "C132": "H135 1.09, H133 1.09, H134 1.09, In127 2.18"}, "bader_charges_e": {"Ti107": 2.31, "O117": -1.22, "In127": 1.32, "C132": -0.37, "sum over the atoms from the gas": 0.0}, "gap_eV": {"r²SCAN+rVV10": 1.26, "HSE06-D3(BJ)": 2.14}, "dipole_e_Å": 0.06, "other_bonds_since_the_reactants": "O117–In127 formed"}, {"state": "the path's start", "is": "a minimum", "energy_eV": -0.82, "lengths_Å": {"H121–C132": 2.4, "In127–O123": 2.41, "O116–H121": 0.97, "In127–C132": 2.2}}, {"state": "the saddle", "is": "a saddle", "energy_eV": -0.6, "lengths_Å": {"H121–C132": 1.52, "In127–O123": 2.3, "O116–H121": 1.13, "In127–C132": 2.35}, "angles_deg": {"O116–H121–C132": 170, "In127–C132–H121": 75, "C132–In127–O123": 99}, "imaginary_wavenumber_per_cm": 588, "bonded_neighbours_Å": {"O116": "H121 1.13, Ti105 1.78", "H121": "O116 1.13", "O123": "H126 1.02, Ti106 1.82, In127 2.30", "In127": "C128 2.14, C136 2.15, C132 2.35, O123 2.30", "C132": "H134 1.09, H135 1.09, H133 1.10, In127 2.35"}, "bader_charges_e": {"O116": -1.17, "H121": 0.53, "O123": -1.22, "In127": 1.35, "C132": -0.48}, "gap_eV": {"r²SCAN+rVV10": 1.58, "HSE06-D3(BJ)": 2.41}, "dipole_e_Å": 0.14}, {"state": "the path's end", "is": "a minimum", "energy_eV": -2.08, "lengths_Å": {"H121–C132": 1.09, "In127–O123": 2.12, "O116–H121": 2.54, "In127–C132": 3.02}, "bonded_neighbours_Å": {"O116": "H126 1.01, Ti105 1.78", "H121": "C132 1.09", "O123": "Ti106 1.75, In127 2.12", "In127": "O123 2.12, C128 2.12, C136 2.13", "C132": "H135 1.09, H134 1.09, H121 1.09, H133 1.09"}, "bader_charges_e": {"O116": -1.18, "H121": 0.03, "O123": -1.15, "In127": 1.38, "C132": -0.05}, "gap_eV": {"r²SCAN+rVV10": 2.74, "HSE06-D3(BJ)": 3.64}, "dipole_e_Å": 0.62, "other_bonds_since_the_reactants": "O116–H126 formed, and O123–H126 parted"}, {"state": "the surface after the step", "is": "a minimum", "lengths_Å": {"In127–O123": 2.23}, "bonded_neighbours_Å": {"O116": "H126 1.00, Ti105 1.77", "O123": "Ti106 1.73, In127 2.23", "In127": "C136 2.13, C128 2.13, O123 2.23, O109 2.40"}, "bader_charges_e": {"O116": -1.17, "O123": -1.1, "In127": 1.38}, "gap_eV": {"r²SCAN+rVV10": 2.37, "HSE06-D3(BJ)": 3.25}, "band_edges_from_the_vacuum_eV": {"r²SCAN+rVV10": {"highest_filled": -6.81, "lowest_empty": -4.44}, "HSE06-D3(BJ)": {"highest_filled": -7.34, "lowest_empty": -4.08}}, "dipole_e_Å": 0.33, "other_bonds_since_the_reactants": "O109–In127 and O116–H126 formed, and O123–H126 parted"}, {"state": "the leaving gas", "is": "a molecule of CH₄", "lengths_Å": {"H121–C132": 1.09}, "bonded_neighbours_Å": {"H121": "C132 1.09", "C132": "H135 1.09, H121 1.09, H133 1.09, H134 1.09"}, "bader_charges_e": {"H121": 0.0, "C132": 0.02}, "homo_lumo_gap_eV": {"r²SCAN+rVV10": 9.74, "HSE06-D3(BJ)": 10.18}}]}, "structures": {"about": "Positions in Å of the reacting groups and the atoms that hold them, with the vacuum along +z. The slab is periodic in its plane, so two bonded atoms may be printed a cell apart. The minima and saddles are r²SCAN+rVV10's.", "the path's start": "Ti105 0.00 6.10 15.49; Ti106 0.00 1.44 15.50; O116 0.13 5.04 17.01; H121 -0.40 5.22 17.80; O123 0.00 2.49 16.96; H126 0.08 3.49 16.97; In127 -0.29 1.86 19.26; C128 -1.92 0.44 19.03; H129 -2.00 -0.19 19.92; H130 -1.74 -0.21 18.18; H131 -2.88 0.94 18.89; C132 -0.82 3.93 19.79; H133 -1.20 3.98 20.80; H134 -1.62 4.29 19.13; H135 0.05 4.60 19.74; C136 1.76 1.16 19.45; H137 1.93 0.69 20.42; H138 1.96 0.42 18.67; H139 2.47 1.98 19.33", "the saddle": "Ti105 0.01 6.13 15.52; Ti106 0.00 1.44 15.50; O116 0.21 5.05 16.93; H121 -0.29 4.94 17.94; O123 0.04 2.58 16.92; H126 0.17 3.57 16.74; In127 -0.17 2.85 19.20; C128 -1.81 1.49 19.49; H129 -2.04 1.36 20.54; H130 -1.55 0.51 19.07; H131 -2.69 1.87 18.97; C132 -1.09 5.01 19.23; H133 -1.24 4.74 20.28; H134 -2.08 5.11 18.79; H135 -0.62 5.99 19.28; C136 1.91 3.02 19.69; H137 2.10 2.70 20.72; H138 2.51 2.40 19.02; H139 2.23 4.06 19.60", "the path's end": "Ti105 0.01 6.08 15.51; Ti106 -0.01 1.40 15.53; O116 0.25 4.97 16.89; H121 -1.21 4.34 18.87; O123 -0.04 2.44 16.94; H126 0.12 3.98 16.90; In127 -0.04 1.68 18.93; C128 -1.62 0.27 19.08; H129 -2.04 0.27 20.08; H130 -1.24 -0.72 18.84; H131 -2.38 0.54 18.35; C132 -1.96 3.93 19.55; H133 -1.49 3.58 20.48; H134 -2.52 3.13 19.07; H135 -2.65 4.72 19.80; C136 1.68 2.69 19.67; H137 1.87 2.49 20.72; H138 2.54 2.38 19.07; H139 1.52 3.76 19.52"}, "notes_on_the_results": {"doubts": ["By the path's end, O123–H126 parted too. The equation doesn't show that, and the energies include it."]}, "run_times": ["search for the step's paths with the learned potential PET-MAD and D3(BJ) (139 atoms): 3,986 s on 16 vCPUs (AMD EPYC).", "first guesses at the step's saddles with the learned potential PET-MAD and D3(BJ) (139 atoms): 864 s on 16 vCPUs (AMD EPYC).", "searches for saddles and their ends with a learned potential, and not DFT, 3 runs (139 atoms): 18 to 82 s each on one shared H100.", "turning groups about their bonds, with no energies: 3 s on 4 vCPUs (AMD EPYC).", "relaxations with a learned potential, and not DFT, 2 runs (134 to 139 atoms): 20 to 44 s each on one shared H100.", "checks of the proposed structures with the learned potential PET-MAD and D3(BJ), 2 runs (139 atoms): 89 to 537 s each on 8 vCPUs (AMD EPYC).", "r²SCAN+rVV10 relaxation in our DFT code, with the learned potential PET-MAD choosing the steps, 13 runs (126 to 139 atoms): 74 to 349 s each on 16 vCPUs (AMD EPYC, Intel Xeon).", "r²SCAN+rVV10 single point in our DFT code, with a search for lower electronic states, 16 runs (126 to 139 atoms): 214 to 2,061 s each on 16 vCPUs (AMD EPYC, Intel Xeon).", "r²SCAN+rVV10 relaxation of a molecule in our DFT code, with the learned potential PET-MAD choosing the steps, 3 runs (5 to 13 atoms): 16 to 21 s each on 8 vCPUs (AMD EPYC).", "r²SCAN+rVV10 single point of a molecule in our DFT code, with a search for lower electronic states, 3 runs (5 to 13 atoms): 16 to 24 s each on 8 vCPUs (AMD EPYC).", "r²SCAN+rVV10 search for saddles and their ends in our DFT code, with the learned potential PET-MAD choosing the steps (139 atoms): 6,253 s on 16 vCPUs (Intel Xeon).", "search for the lowest product with the learned potential PET-MAD and D3(BJ) (139 atoms): 1,068 s on 16 vCPUs (AMD EPYC).", "rev-vdW-DF2 single point in our DFT code, with a search for lower electronic states, 2 runs (126 to 134 atoms): 97 to 120 s each on 16 vCPUs (AMD EPYC).", "RPBE single point in our DFT code, with a search for lower electronic states, 2 runs (126 to 134 atoms): 88 to 114 s each on 16 vCPUs (AMD EPYC).", "HSE06-D3(BJ) single point in our DFT code, with a search for lower electronic states (134 atoms): 1,250 s on 16 vCPUs (AMD EPYC).", "a run of our DFT code that needed more memory, 2 runs (134 atoms): 2,423 to 2,525 s each on 16 vCPUs (Intel Xeon).", "ωB97M-V single point in our DFT code, with a search for lower electronic states (134 atoms): 101 s on one H100.", "rev-vdW-DF2 single point of a molecule in our DFT code, with a search for lower electronic states, 2 runs (5 to 13 atoms): 19 to 50 s each on 8 vCPUs (AMD EPYC, Intel Xeon).", "RPBE single point of a molecule in our DFT code, with a search for lower electronic states, 2 runs (5 to 13 atoms): 10 to 12 s each on 8 vCPUs (AMD EPYC).", "HSE06-D3(BJ) single point of a molecule in our DFT code, with a search for lower electronic states, 2 runs (5 to 13 atoms): 17 to 27 s each on 8 vCPUs (AMD EPYC).", "ωB97M-V single point of a molecule in our DFT code, with a search for lower electronic states, 2 runs (5 to 13 atoms): 50 to 71 s each on 8 vCPUs (AMD EPYC).", "HSE06-D3(BJ) single point in our DFT code, with a search for lower electronic states (126 atoms): 38 s on one H200.", "ωB97M-V single point in our DFT code, with a search for lower electronic states (126 atoms): 80 s on one H200.", "rev-vdW-DF2 single points on 4 structures in our DFT code, with a search for lower electronic states (139 atoms): 844 s on 16 vCPUs (AMD EPYC).", "RPBE single points on 4 structures in our DFT code, with a search for lower electronic states (139 atoms): 593 s on 16 vCPUs (AMD EPYC).", "HSE06-D3(BJ) single points on 4 structures in our DFT code, with a search for lower electronic states (139 atoms): 10,820 s on 16 vCPUs (Intel Xeon).", "ωB97M-V single points on 4 structures in our DFT code, with a search for lower electronic states (139 atoms): 376 s on one H100.", "r²SCAN+rVV10 force constants by finite differences in our DFT code, 5 runs (126 to 139 atoms): 865 to 4,930 s each on 16 vCPUs (AMD EPYC, Intel Xeon Platinum 8488C).", "r²SCAN+rVV10 force constants by finite differences in our DFT code, 2 runs (5 to 13 atoms): 90 to 747 s each on 8 vCPUs (AMD EPYC, Intel Xeon)."]}